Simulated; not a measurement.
{"material": "amorphous Ti₂₉Ba₂₇Zr₂₄Hf₂₀ oxide", "family": "amorphous high-κ oxides", "design": {"base": "Hf", "second": "Ti", "second_percent": 29, "third": "Zr", "third_percent": 24, "fourth": "Ba", "fourth_percent": 27, "nitrogen": 0}, "nominal_atomic_percent": {"Ba": 9.89, "Hf": 7.33, "O": 63.37, "Ti": 10.62, "Zr": 8.79}, "method": "The learned potential PET-MAD-S 1.6 cooled 6 melts of about 100 atoms (starting temperature 3700 to 4500 K) at 81 to 98 K/ps, with its pressure corrected to DFT's, to 45% of their starting temperature, and then to 300 K in a few ps. r²SCAN+rVV10 then relaxed each glass's atoms and volume at 0 K. Springs kept the hot anions from pairing. So fast a quench leaves more disorder than a real glass has, and the composition may really crystallise or unmix. VASP then calculated the cells in r²SCAN+rVV10 at one k-point, without spin. A cell counts as relaxed if no force is over 0.15 eV/Å. A learned potential proposes how the ions follow a strain or a field, and directions in which it slides are pinned. That can leave one cell's modulus a fifth too high. The moduli are Voigt's averages, an upper bound. Neighbours are counted within 1.32 times the cation's usual distance to its three nearest anions, and their means are over the cations. The mean bond length averages each kind of bond's median. The formation energy is from the elements' crystals and molecules, whose runs had their own cutoff and k-meshes, with no correction. The electrons' responses are plain r²SCAN's. The spectrum is of independent electrons on a finer mesh, with the empty bands raised by HSE06's shift. Tauc's line is fitted where α is 30,000 to 200,000 per cm, and no gap is given where it ends well below the cells' lowest transitions. The index is at 633 nm, from ε∞ in a finite field, with that spectrum's dispersion.", "check_against_measurements": {"summary": "Against measurements on dense films and bulk glasses of oxides and oxynitrides, this method's mean error, and its root-mean-square error in a change, were: density 1% low and 5% (45 cases); Young's modulus 18% low and 21% (29 cases); index 1% high and 3% (34 cases); dielectric constant κ 3% low and 37% (76 cases); Tauc gap 13% low and 23% (31 cases, and 1 with no value). Over amorphous materials of all sorts, they were 1% high and 2% for 50 bond lengths, and 1% high and 13% for 53 coordination numbers. No formation energy or thermal conductivity was compared.", "properties": {"density": {"bar": "met", "least_change_taken_as_resolved": "12%"}, "Young's modulus": {"bar": "missed, with an error in a change of 21% (23% among films), against a bar of 11% and 64% for predicting no change", "least_change_taken_as_resolved": "26%"}, "refractive index": {"bar": "missed, with an error in a change of 4.1% among films, against a bar of 3.5% and 19% for predicting no change", "least_change_taken_as_resolved": "7%"}, "dielectric constant κ": {"bar": "missed, with an error in a change of 37% (45% among films), against a bar of 15% and 90% for predicting no change", "least_change_taken_as_resolved": "57%"}, "Tauc gap": {"bar": "missed, with an error in a change of 23%, against a bar of 9% and 39% for predicting no change", "least_change_taken_as_resolved": "26%"}, "mean bond length": {"bar": "missed, with an error in a change of 2.7% among films, against a bar of 2% and 22% for predicting no change", "least_change_taken_as_resolved": "4%"}, "mean coordination number": {"bar": "missed, with an error in a change of 13% (15% among films), against a bar of 10% and 69% for predicting no change", "least_change_taken_as_resolved": "17%"}}}, "density_g_per_cm3": {"mean": 5.698, "standard_error": 0.053, "cells": 6}, "youngs_modulus_gpa": {"mean": 87.126, "standard_error": 5.416, "cells": 6}, "refractive_index": {"mean": 2.048, "standard_error": 0.012, "cells": 4}, "static_dielectric_constant": {"mean": 18.082, "standard_error": 0.61, "cells": 4}, "tauc_gap_ev": {"mean": 4.594, "standard_error": 0.107, "cells": 4}, "mean_coordination": {"mean": 6.299, "standard_error": 0.06, "cells": 6}, "mean_bond_length_angstrom": {"mean": 2.286, "standard_error": 0.004, "cells": 6}, "formation_energy_ev_per_atom": {"mean": -3.516, "standard_error": 0.005, "cells": 6}, "reuss_lower_bound_on_youngs_modulus_gpa": 76.016, "neighbours": {"Ba": {"O": {"number": 7.867, "median_distance_angstrom": 2.781}}, "Hf": {"O": {"number": 6.045, "median_distance_angstrom": 2.081}}, "O": {"Ba": {"number": 1.236, "median_distance_angstrom": 2.781}, "Hf": {"number": 0.696, "median_distance_angstrom": 2.081}, "Ti": {"number": 0.859, "median_distance_angstrom": 1.911}, "Zr": {"number": 0.853, "median_distance_angstrom": 2.117}}, "Ti": {"O": {"number": 5.125, "median_distance_angstrom": 1.911}}, "Zr": {"O": {"number": 6.151, "median_distance_angstrom": 2.117}}}, "spectrum": {"note": "Near and below the gap it includes the defect states that so fast a quench leaves.", "photon_energy_ev": [3.6, 4.1, 4.6, 5.1, 5.6, 6.1, 6.6, 7.1, 7.6], "epsilon_2": [0.0, 0.0, 0.017, 0.405, 1.439, 2.553, 3.208, 3.889, 4.386]}, "notes_on_the_results": {"remarks": ["HSE06's highest filled and lowest empty levels at Γ, which may be a defect's, lie 4.69, 4.40, 4.58, 4.48 eV apart in the cells. It puts the six levels on each side of the gap 1.20 eV further apart, on average, than r²SCAN does.", "Tauc's line is fitted to the cells' mean r²SCAN spectrum of independent electrons, raised by that much, where α is 30,000 to 200,000 cm⁻¹. α first reaches 10,000 cm⁻¹ at 4.80 eV and 100,000 cm⁻¹ at 5.40 eV.", "The cells' own indices are 2.019, 2.075, 2.039, 2.057, and those cells' mean density is 5.682 g/cm³."]}, "run_times": ["melt and quench on the learned potential PET-MAD-S 1.6 (with VASP's single points, to correct its pressure), 6 runs (98 to 101 atoms): 5,873 to 9,004 s each on 4 vCPUs (AMD EPYC).", "r²SCAN+rVV10 relaxation in VASP, 6 runs (98 to 101 atoms): 376 to 1,804 s each on 16 vCPUs (AMD EPYC, Intel Xeon).", "r²SCAN response to a field in VASP, 4 runs (101 atoms): 1,442 to 2,218 s each on 16 vCPUs (AMD EPYC, Intel Xeon).", "r²SCAN+rVV10 force constants in VASP, 4 runs (101 atoms): 359 to 1,220 s each on 16 vCPUs (AMD EPYC, Intel Xeon).", "r²SCAN+rVV10 elastic constants in VASP, 6 runs (98 to 101 atoms): 1,084 to 2,614 s each on 16 vCPUs (AMD EPYC).", "HSE06 levels in VASP, 4 runs (101 atoms): 262 to 633 s each on 16 vCPUs (AMD EPYC, Intel Xeon).", "r²SCAN optical spectrum in VASP, 4 runs (101 atoms): 644 to 1,747 s each on 16 vCPUs (AMD EPYC, Intel Xeon)."]}